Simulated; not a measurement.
{"formula": "Cs2HgBe2I6", "space_group": "P-1", "property": "relaxed structure and formation energy", "method": {"name": "r²SCAN+rVV10", "program": "our DFT code"}, "notes": ["The values with spin–orbit coupling rest on a further run, with no atom moved. All the others leave it out. In our tests on six compounds, our DFT code and VASP differed by 0.01 eV per atom on average in the coupling's effect on the formation energy.", "The hull is built from a list of measured and predicted phases of these elements, in the same method. Most of those were relaxed by a learned potential and then loosely by DFT, which in a few left the potential's cell as it was.", "A label such as I1 counts that element's sites, in the structure's order.", "The formation energy is relative to bcc Cs, solid Hg, hcp Be and solid I₂.", "Our list of phases has no other structure of this formula, so none was compared.", "The gap of a halide in r²SCAN+rVV10 is typically 25 to 35% too narrow, by our tests.", "With spin–orbit coupling a gap in r²SCAN+rVV10 is usually too narrow, so it needn't be nearer the real one than the gap without."], "caution": "Some of these results are doubtful; see the notes after them.", "values": {"formation_energy_eV_per_atom": -0.981, "energy_above_hull_meV_per_atom": 61, "cohesive_energy_eV_per_atom": 2.69, "band_gap_eV": 3.77, "gap_is_direct": false, "least_direct_gap_eV": 4.12, "density_g_per_cm3": 4.53, "volume_Å3_per_atom": 41.49, "magnetic_order": "none", "formation_energy_with_spin_orbit_eV_per_atom": -0.958, "band_gap_with_spin_orbit_eV": 3.55, "least_direct_gap_with_spin_orbit_eV": 3.81, "dimensions_of_bonding": 3, "is_polar": false, "nearest_neighbours_Å": {"Be–I": 2.37, "Cs–Hg": 3.78}, "neighbours": {"Cs": "1 Hg at 3.78 Å and 8 I at 3.82 to 4.29 Å", "Hg": "2 Cs at 3.78 Å (180° apart)", "Be": "4 I at 2.37 to 2.49 Å [BeI₄ tetrahedron, angles 99 to 115°]", "I1": "1 Be at 2.37 Å and 3 Cs (1 at 3.92, 1 at 4.00 and 1 at 4.03 Å)", "I2": "2 Be at 2.48 and 2.49 Å (81° apart) and 2 Cs at 3.87 and 4.29 Å", "I3": "1 Be at 2.38 Å and 3 Cs (1 at 3.82, 1 at 3.86 and 1 at 3.89 Å)"}, "shortest_distances_of_other_pairs_Å": {"Be–Be": 3.24, "Hg–Be": 3.81}, "lowest_mixture_of_other_formulas": [{"formula": "CsBeI3", "space_group": "C2/m", "share_of_atoms": 0.909, "formation_energy_eV_per_atom": -1.146, "structure_is_by_analogy": true}, {"formula": "Hg", "share_of_atoms": 0.091}], "energy_above_that_mixture_meV_per_atom": 61}, "structure": {"cell": {"a": 6.644, "b": 7.686, "c": 10.106, "alpha": 115.58, "beta": 79.61, "gamma": 90.41}, "sites": [["Cs", "2i", 0.209, 0.2345, 0.7487], ["Hg", "1a", 0, 0, 0], ["Be", "2i", 0.1672, 0.3585, 0.3542], ["I", "2i", 0.3116, 0.4394, 0.1576], ["I", "2i", 0.2138, 0.6202, 0.5987], ["I", "2i", 0.2803, 0.0471, 0.3212]], "relaxed_in": "r²SCAN+rVV10", "before_relaxation": {"source": "a calculated one from the Alexandria database", "space_group": "P-1", "cell": {"a": 7.607, "b": 8.709, "c": 10.639, "alpha": 89.98, "beta": 69.43, "gamma": 78.59}, "sites": [["Cs", "2i", 0.2157, 0.2992, 0.6977], ["Hg", "1a", 0, 0, 0], ["Be", "2i", 0.309, 0.3497, 0.2597], ["I", "2i", 0.2139, 0.3728, 0.0765], ["I", "2i", 0.2771, 0.5781, 0.3867], ["I", "2i", 0.4086, 0.1079, 0.3287]]}}, "notes_on_the_results": {"notes": ["DFT reaches this structure both by itself and after a learned potential has taken the relaxation's first steps. No distortion of lower symmetry was looked for, except any that an order of spins or orbitals brings, so the crystal may be unstable against one.", "The crystal's relaxation moved far from the starting structure.", "Through its 4 I, Be shares an edge with 1 Be. That count leaves out Cs and Hg.", "No moments survive from a start with parallel spins.", "The band gap is indirect, from the zone-boundary point k = (0, 0, 0.5) to the zone-boundary point k = (0.5, 0, 0). The least direct gap lies at a point near k = (0.03, 0.06, 0.19). Here k is in the reciprocal axes of the conventional cell."], "on_the_method": {"known_error": "On compounds with a large volume per atom in our tests, it missed measured formation enthalpies by 0.06 eV per atom and volumes by 1.7% on average. Its competing phases and elements may have used any of our builds. Put on one zero, their energies agreed within 0.13 meV per atom in nine of ten, but about one magnetic run in fifty ended in another state."}}, "run_times": {"relaxation_and_ground_state": ["The learned potential PET-MAD, first guess at the structure, which DFT may not use (11 atoms): 8 s on 4 vCPUs (AMD EPYC).", "Our DFT code, r²SCAN+rVV10 single point, 2 runs (11 atoms, 18 k-points, spin-polarised): 14 to 19 s each on 16 vCPUs (Intel Xeon).", "Our DFT code, r²SCAN+rVV10 single point (11 atoms, 18 k-points): 15 s on 4 vCPUs (Intel Xeon).", "Our DFT code, r²SCAN+rVV10 relaxation, 5 runs (11 atoms): from 5 s (18 k-points, 2 steps) to 70 s (18 k-points, 19 steps) on 16 vCPUs (Intel Xeon), summing to 2.6 min.", "Our DFT code, r²SCAN+rVV10 single point with band energies, 3 runs (11 atoms, 24 k-points): from 7 s (bands at 15 k-points) to 22 s (bands at 107 k-points) on 16 vCPUs (Intel Xeon), summing to 48 s.", "Our DFT code, r²SCAN+rVV10+SOC single point with band energies, 2 runs (11 atoms, 18 k-points): 27 s (with a search for the band edges over many further k-points) and 28 s (bands at 12 k-points) on 16 vCPUs (Intel Xeon).", "Together these used 79 vCPU-minutes."]}}